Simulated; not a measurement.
{"formula": "C8H12CuN18O6", "space_group": "P-1", "property": "orbital make-up of the electronic states", "method": {"name": "r²SCAN+rVV10, with Löwdin's projections of the states", "program": "our DFT code", "known_error": "In our tests on 61 crystals, our DFT code and VASP agreed within 0.05 eV on a centre and 1 point on a share nine times in ten, but another choice of orbitals often changes a share by 10 to 60% of itself, and typically moves a centre by 0.1 eV, or by 0.3 for an early metal's d and 0.7 for a metal's p."}, "notes": ["Our DFT code projects the states on free atoms' orbitals, made orthogonal by Löwdin's method, and our own script averages over energy, so counts and shares are approximate.", "A shell's centre is the mean energy of the middle 80% of its filled states, over all its element's atoms, and its marks are the means around their 10% and 90% points. Its count includes its share of the bonds, so a formally empty shell has one too.", "Energies are from the valence-band top, and states are counted down to −12 eV. A shell may have gaps between its marks, so its centre is a mean and needn't be a level. Weight in a distant band can pull a mark far out, and the centre too.", "The shares of the highest filled and the lowest empty state are means over any states that are degenerate with them. Those within 0.3 eV can differ, since a flatter band nearby can outweigh that state.", "The rest of the states lies in shells that aren't named, such as most elements' outer s, or in no orbital, as between the atoms. Most metals' empty p shells aren't projected on, so their neighbours' counts and shares take in part of that weight.", "The remaining notes are on the crystal's structure and ground state.", "Without a U, the gap in r²SCAN+rVV10 of a compound with moments on an open d shell can be several times too narrow.", "r²SCAN+rVV10 can choose the wrong magnetic order, or give one to a crystal that really has none."], "caution": "Some of these results are doubtful; see the notes after them.", "values": {"filled_shells": {"Cu 3d": {"electrons_per_atom": 9.3, "centre_eV": -2.23, "lower_mark_eV": -4.6, "upper_mark_eV": -0.7}, "C 2p": {"electrons_per_atom": 2.5, "centre_eV": -5.5, "lower_mark_eV": -9.7, "upper_mark_eV": -2.2}, "O 2p": {"electrons_per_atom": 4.5, "centre_eV": -3.3, "lower_mark_eV": -8.4, "upper_mark_eV": -0.7}, "N 2p": {"electrons_per_atom": 3.0, "centre_eV": -5.19, "lower_mark_eV": -10.4, "upper_mark_eV": -1.9}, "H 1s": {"electrons_per_atom": 0.6, "centre_eV": -6.27, "lower_mark_eV": -10.6, "upper_mark_eV": -3.1}}, "shares_within_0.3_eV_of_the_valence_band_top_percent": {"O 2p": 64, "Cu 3d": 28, "N 2p": 5, "the rest": 3}, "shares_within_0.3_eV_of_the_conduction_band_bottom_percent": {"Cu 3d": 60, "N 2p": 24, "C 2p": 1, "O 2p": 1, "the rest": 13}, "shares_of_the_highest_filled_state_percent": {"O 2p": 52, "Cu 3d": 39, "N 2p": 5, "the rest": 3}, "shares_of_the_lowest_empty_state_percent": {"Cu 3d": 61, "N 2p": 24, "C 2p": 1, "the rest": 14}, "other_spins_edge_below_the_valence_band_top_eV": 0.25, "other_spins_edge_above_the_conduction_band_bottom_eV": 1.98, "top_and_bottom_have_opposite_spins": false}, "structure": {"cell": {"a": 7.441, "b": 7.774, "c": 8.589, "alpha": 65.84, "beta": 74.56, "gamma": 73.47}, "sites": [["Cu", "1a", 0, 0, 0], ["C", "2i", 0.0093, 0.4126, 0.7984], ["C", "2i", 0.1709, 0.4138, 0.867], ["C", "2i", 0.3597, 0.3361, 0.7706], ["C", "2i", 0.3953, 0.1271, 0.8052], ["O", "2i", 0.011, 0.8865, 0.7736], ["O", "2i", 0.173, 0.8196, 0.5484], ["O", "2i", 0.1903, 0.0793, 0.5762], ["N", "2i", 0.0651, 0.7386, 0.163], ["N", "2i", 0.0815, 0.4438, 0.3224], ["N", "2i", 0.1254, 0.9308, 0.6331], ["N", "2i", 0.1987, 0.6849, 0.2622], ["N", "2i", 0.2098, 0.5064, 0.3588], ["N", "2i", 0.2884, 0.9977, 0.9067], ["N", "2i", 0.388, 0.8252, 0.8961], ["N", "2i", 0.4449, 0.9676, 0.263], ["N", "2i", 0.4522, 0.154, 0.2056], ["H", "2i", 0.06, 0.3059, 0.3874], ["H", "2i", 0.156, 0.3263, 1.0049], ["H", "2i", 0.1695, 0.5607, 0.8506], ["H", "2i", 0.332, 0.9146, 0.3557], ["H", "2i", 0.3691, 0.414, 0.6307], ["H", "2i", 0.4753, 0.3619, 0.8087]], "relaxed_in": "r²SCAN+rVV10", "starting_structure": "a measured one from the Crystallography Open Database"}, "ground_state": {"method": "r²SCAN+rVV10", "program": "our DFT code", "energy_above_hull_meV_per_atom": 432, "magnetic_order": "ferromagnetic", "kind_of_order_is_decided_in_this_method": false}, "notes_on_the_results": {"notes": ["What a shell has below the lowest energy that is counted, as in the 2s bands of N, O and F, is left out, so its count can be short. That limit may run through a band here, so the marks and centres of N 2p and H 1s may depend on it.", "The remaining notes are on the crystal's structure and ground state.", "The magnetic order is undecided, since the lowest states are too close to rank with confidence. The spins lie 7.4 Å or more apart and hardly couple, so they would be paramagnetic at all but the lowest temperatures."]}, "run_times": {"this_property": ["Our DFT code, r²SCAN+rVV10 single point with density of states (45 atoms, 4×4×4 k-mesh, 448-point k-mesh for the density of states, spin-polarised): 3.4 min on 16 vCPUs (AMD EPYC)."]}}